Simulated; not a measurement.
{"formula": "Ag6Ga5Al", "space_group": "C2/m", "property": "Bader charges", "method": {"name": "r²SCAN, with Bader's analysis of the density", "program": "our DFT code", "known_error": "In our tests on over 100 crystals, our DFT code's and VASP's mean charges of an element differed by 0.01 e in the median, and by about 0.3 e at most, in perchlorates, where our DFT code's match a calculation with all the electrons."}, "notes": ["A Bader charge is not an oxidation state: in a salt it's usually smaller, and in an alloy it also counts how the atoms share the space.", "Our own script averages the atoms' charges, and gives any maximum of the density on a bond between two like atoms of a non-metal or metalloid to those atoms.", "Electrons between the atoms, as in an electride, count as an atom's unless the density has a maximum there."], "structure": {"cell": {"a": 9.146, "b": 8.673, "c": 5.254, "beta": 102.35}, "sites": [["Ag", "4i", 0.2529, 0, 0.7414], ["Ag", "8j", 0.2467, 0.3344, 0.752], ["Ga", "2a", 0, 0, 0], ["Ga", "4g", 0, 0.3327, 0], ["Ga", "4h", 0, 0.1666, 0.5], ["Al", "2d", 0, 0.5, 0.5]], "relaxed_in": "r²SCAN", "starting_structure": "a calculated one from the Alexandria database"}, "values": {"mean_charges_e": {"Ag": -0.24, "Ga": 0.09, "Al": 0.96}, "mean_basin_volumes_Å3": {"Ag": 18.2, "Ga": 16.4, "Al": 12.2}}, "ground_state": {"method": "r²SCAN", "program": "our DFT code", "energy_above_hull_meV_per_atom": 69, "magnetic_order": "none"}, "run_times": {"this_property": ["Our DFT code, r²SCAN single point with Bader charges (12 atoms, 432 k-points): 10 s on 16 vCPUs (AMD EPYC)."]}}